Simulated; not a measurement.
{"fragment": "SiH2SiH2", "formula": "Si2H4", "face": "ScSi(010)", "about": "Part of a network of reactions for the thermal atomic layer deposition of ScSi on itself. The slab was cut from the crystal at rev-vdW-DF2's lattice (a = 3.975, b = 9.870, c = 3.658 Å), and is 7.6 Å thick, with its lowest 50% of atoms held and Sc and Si outermost. In rev-vdW-DF2 it had the lowest surface energy of 26 endings of 9 low-index faces that aren't polar, each in its smallest cell, at chemical potentials midway between those of the film's equilibria with its two neighbouring solids. In rev-vdW-DF2's tests of this slab with Cl, CO and an adatom, a finer k-mesh than the energies' moved an energy of adsorption by up to 0.01 eV (0.6%), a wider cell (where the site was the same) by 0.007 eV (0.3%), and more held layers by 0.02 eV (1.1%), where the percentages are of those energies' mean size. Its low work function can bring the program's warning of density in the vacuum, but 7.5 Å more vacuum moved the energies of HN(CH₃)₂, CH₃ and Br by at most 0.001 eV (0.1% of their binding).", "method": "Plane-wave PAW DFT. rev-vdW-DF2 made the structures and vibrations, from starts that learned potentials proposed, and r²SCAN+rVV10, optB88-vdW and RPBE are single points on those structures. optB88-vdW is close kin to rev-vdW-DF2, so their agreement shows little, and RPBE has no dispersion, so it binds large fragments too weakly. A star marks what is adsorbed. Each fragment is alone in its cell on a clean face, where a film that grows is crowded and rough. Energies are electronic, with no zero-point energy unless they say so. The slab is Sc32Si32, with its lowest 32 atoms held, in a cell of 1.16 nm² by 25 Å, with a dipole correction. Its k-mesh is 2×2 shifted for structures and 3×3 for energies, which are extrapolated from a Gaussian smearing of 0.2 eV. Each energy had a search for lower electronic states. rev-vdW-DF2's also tested for a magnet, and the other methods have spin only where it found one. Free molecules and solids were relaxed in rev-vdW-DF2 too, in cells and meshes of their own, and each method has one cutoff for them and the slab. Atoms count as bonded within 1.22 times the sum of their covalent radii plus 0.1 Å, and hollows of different stacking aren't told apart. Wavenumbers are with the slab held still, so by the reduced mass the stretch of a bond to one of its atoms is too low, by up to about half where that atom is much the lighter.", "search": "The learned potential PET-MAD relaxed 40 starts, which were made by docking it at random sites. It then tried 16 changes to the lowest. Another learned potential relaxed 96 more starts. DFT relaxed 5 of the proposed structures.", "known_errors": ["Against 9 binding energies of H, O and small molecules on Ru, Rh and Ir, derived from measurements, the mean absolute error was 0.33 eV (29% of the mean size) in rev-vdW-DF2, 0.49 (43%) in r²SCAN+rVV10, 0.33 (29%) in optB88-vdW and 0.29 (25%) in RPBE. In rev-vdW-DF2, all of them were too strong. RPBE's error is mostly that of NH₃ and two alkanes, which it binds too weakly or not at all. In rev-vdW-DF2, 7 differences between them of over 0.2 eV (0.61 on average) were 25% off, and 100% had the right sign. So rev-vdW-DF2 missed our pass mark (0.2 eV and 25%, with differences under 50% off and 85% right in sign). Trends between faces are barely tested. No measured case had a halogen, a precursor or a large ligand, or was on Mo or a compound.", "A random 75 early fragments were searched again, about three times as hard and from another seed. In rev-vdW-DF2 that found a state over 0.1 eV lower (3% of a mean formation energy) in 6 of them, by at most 0.8 eV. The larger ones among them had had about 50 to 65 starts on PET-MAD, where later ones have 112."], "first_starts_that_became_something_else_on_PET-MAD": {"SiH2SiH* + H*": 1}, "formation_energy_eV": {"reaction": "2 SiH4(g) → SiH2SiH2* + 2 H2(g)", "rev-vdW-DF2": -1.57, "r²SCAN+rVV10": -1.59, "optB88-vdW": -1.57, "RPBE": -0.94, "range": "0.65 eV, 46% of their mean size (0.02 eV without RPBE)", "signs": "agree"}, "in_rev-vdW-DF2": {"bonded": "Si to 2 Sc (×2); H to 1 Sc (×2)", "bonds_to_the_slab_Å": {"Si1–Sc(s)": [2.86, 2.94], "H2–Sc(s)": [2.07], "Si4–Sc(s)": [2.86, 2.94], "H5–Sc(s)": [2.07]}, "own_bonds_Å": {"Si1–H2": 1.58, "Si1–H3": 1.52, "Si1–Si4": 2.38, "Si4–H5": 1.58, "Si4–H6": 1.52}, "bader_charge_e": -1.26, "bader_charges_e": {"Si1": 0.72, "H2": -0.7, "H3": -0.65, "Si4": 0.73, "H5": -0.7, "H6": -0.65}, "work_function_eV": {"clean": 2.93, "with_it": 4.0}, "d_band_centre_of_the_bonded_atoms_when_clean_eV": 1.38, "largest_move_of_a_slab_atom_Å": 0.15, "wavenumbers_cm-1": "97 129 142 189 216 382 425 445 527 577 626 666 1089 1102 1675 1678 2000 2011", "poses_and_their_eV_above_it_on_the_structures_mesh": [["Si to 2 Sc (×2); H to 1 Sc (×2)", 0.0], ["Si to 2 Sc (×2); H to 1 Sc (×2)", 0.22], ["Si to 2 Sc and 1 Si; H to 1 Sc (×3); Si to 2 Sc", 0.23], ["Si to 2 Sc; H to 1 Sc (×3); Si to 2 Sc and 1 Si", 0.31], ["Si to 2 Sc and 1 Si (×2); H to 1 Sc (×4)", 0.78]], "structure_Å": "Si1 0.00 0.00 2.29; H2 -1.31 -0.88 2.12; H3 -0.36 0.46 3.69; Si4 1.75 -1.61 2.29; H5 0.99 -2.99 2.12; H6 2.24 -1.94 3.69; Sc(s) 0.55 1.76 0.11; Sc(s) -1.80 -0.81 0.11; Sc(s) 1.09 -3.47 0.11; Sc(s) 3.46 -0.91 0.11"}, "run_times": ["a search for a fragment's poses with the learned potential PET-MAD (70 atoms): 117 s on 16 vCPUs (Intel Xeon).", "relaxations with a learned potential, and not DFT (70 atoms): 10 s on one shared H100.", "rev-vdW-DF2 relaxation of a slab, 6 runs (64 to 70 atoms): 40 to 73 s each on 16 vCPUs (AMD EPYC, Intel Xeon).", "rev-vdW-DF2 single point on a slab, with a search for lower electronic states, 3 runs (64 to 70 atoms): 26 to 478 s each on 16 vCPUs (AMD EPYC, Intel Xeon).", "r²SCAN+rVV10 single point on a slab, with a search for lower electronic states, 2 runs (64 to 70 atoms): 85 to 99 s each on 16 vCPUs (AMD EPYC).", "optB88-vdW single point on a slab, with a search for lower electronic states, 2 runs (64 to 70 atoms): 33 to 34 s each on 16 vCPUs (AMD EPYC).", "RPBE single point on a slab, with a search for lower electronic states, 2 runs (64 to 70 atoms): 30 to 48 s each on 16 vCPUs (AMD EPYC, Intel Xeon).", "rev-vdW-DF2 force constants of an adsorbate by finite differences in the DFT code (70 atoms): 332 s on 16 vCPUs (AMD EPYC)."]}